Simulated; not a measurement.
{"formula": "Ag3Bi3ZrS8", "space_group": "R-3m", "property": "relaxed structure and formation energy", "method": {"name": "r²SCAN", "program": "dft", "known_error": "On compounds other than oxides and halides in our tests, it missed measured formation enthalpies by 0.06 eV per atom and volumes by 1.6% on average. Its competing phases and elements may have used any of our builds. Put on one zero, their energies agreed within 0.13 meV per atom in nine of ten, but about one magnetic run in fifty ended in another state."}, "notes": ["A learned potential took the relaxation's first steps, and DFT finished it. No distortion of lower symmetry was looked for, except any that an order of spins or orbitals brings, so the crystal may be unstable against one.", "The values with spin–orbit coupling rest on a further run, with no atom moved. All the others leave it out. In our tests on four compounds of Pb, formation energies lay 0.12 eV per atom below measured enthalpies on average without the coupling, and 0.03 below with it.", "The hull is built from a list of measured and predicted phases of these elements, in the same method. Most of those were relaxed by a learned potential and then loosely by DFT, which in a few left the potential's cell as it was.", "In our tests the cohesive energies of 22 transition metals missed by 0.4 eV per atom on average, and a compound carries its elements' errors in proportion.", "Without spin–orbit coupling, which lowers free atoms of Tl, Pb, Bi and Po, the cohesive energy is too high.", "A label such as S1 counts that element's sites, in the structure's order.", "Our list of phases has no other structure of this formula, so none was compared.", "r²SCAN puts Cu's and Ag's filled d levels too high, so such a compound's gap is typically 0.6 to 1.1 eV too narrow, and can close.", "With spin–orbit coupling a gap in r²SCAN is usually too narrow, so it needn't be nearer the real one than the gap without."], "values": {"formation_energy_eV_per_atom": -0.599, "energy_above_hull_meV_per_atom": 24, "cohesive_energy_eV_per_atom": 3.58, "band_gap_eV": 1.06, "gap_is_direct": false, "least_direct_gap_eV": 1.5, "density_g_per_cm3": 6.18, "volume_Å3_per_atom": 23.24, "magnetic_order": "none", "formation_energy_with_spin_orbit_eV_per_atom": -0.535, "band_gap_with_spin_orbit_eV": 0.59, "least_direct_gap_with_spin_orbit_eV": 1.06, "dimensions_of_bonding": 3, "is_polar": false, "nearest_neighbours_Å": {"Zr–S": 2.6, "Ag–S": 2.75, "Bi–S": 2.82}, "neighbours": {"Ag": "6 S (2 at 2.75 and 4 at 2.78 Å) [AgS₆ octahedron, angles 83 to 97°]", "Bi": "6 S (4 at 2.82 and 2 at 2.83 Å) [BiS₆ octahedron, angles 81 to 99°]", "Zr": "6 S at 2.60 Å [ZrS₆ octahedron]", "S1": "3 Ag at 2.75 Å and 3 Bi at 2.83 Å", "S2": "1 Zr at 2.60 Å, 2 Ag at 2.78 Å and 2 Bi at 2.82 Å"}, "shortest_distances_of_other_pairs_Å": {"Ag–Bi": 3.91, "Ag–Zr": 3.91, "Ag–Ag": 3.99, "Bi–Bi": 3.99, "Bi–Zr": 3.99}, "lowest_mixture_of_other_formulas": [{"formula": "AgBiS2", "space_group": "P3_121", "share_of_atoms": 0.533, "formation_energy_eV_per_atom": -0.32, "structure_is_from": "our own calculations"}, {"formula": "AgBiZrS4", "space_group": "Imma", "share_of_atoms": 0.467, "formation_energy_eV_per_atom": -0.969, "structure_is_from": "Alexandria"}], "energy_above_that_mixture_meV_per_atom": 24}, "structure": {"cell": {"a": 7.983, "c": 18.95}, "sites": [["Ag", "9d", 0.5, 0, 0.5], ["Bi", "9e", 0.5, 0, 0], ["Zr", "3a", 0, 0, 0], ["S", "6c", 0, 0, 0.2462], ["S", "18h", 0.1545, 0.8455, 0.0785]], "relaxed_in": "r²SCAN", "before_relaxation": {"source": "a calculated one from the Alexandria database", "space_group": "R-3m", "cell": {"a": 8.013, "c": 19.099}, "sites": [["Ag", "9d", 0.5, 0, 0.5], ["Bi", "9e", 0.5, 0, 0], ["Zr", "3a", 0, 0, 0], ["S", "6c", 0, 0, 0.2458], ["S", "18h", 0.1546, 0.8454, 0.0785]]}}, "notes_on_the_results": {"notes": ["Through its 6 S, Ag shares edges with 4 Ag, 4 Bi and 2 Zr, and corners with 6 Bi. Through its 6 S, Bi shares edges with 4 Ag, 4 Bi and 2 Zr, and corners with 6 Ag. Through its 6 S, Zr shares edges with 6 Ag and 6 Bi.", "The formation energy is relative to fcc Ag, rhombohedral Bi, ω-Zr (lower in r²SCAN than its usual form) and orthorhombic S₈.", "No moments survive from a start with parallel spins.", "The band gap is indirect, from the zone-boundary point k = (0, 0.5, 1) to the zone-boundary point k = (0.5, 0, 0.5). The least direct gap lies at the zone-boundary point k = (0, 0.5, 1). Here k is in the reciprocal axes of the conventional cell."]}, "run_times": {"relaxation_and_ground_state": ["The learned potential PET-MAD, first guess at the structure, which DFT may not use (15 atoms): 11 s on 4 vCPUs (Intel Xeon).", "r²SCAN single point, 3 runs (15 atoms): from 8 s (3×3×3 k-mesh) to 16 s (5×5×5 k-mesh) on 4 vCPUs (AMD EPYC), summing to 40 s.", "r²SCAN relaxation (15 atoms, 3×3×3 k-mesh, 5 steps): 15 s on 4 vCPUs (AMD EPYC).", "r²SCAN single point with band energies, 2 runs (15 atoms, 3×3×3 k-mesh): 16 s (bands at 22 k-points) and 19 s (bands at 41 k-points) on 4 vCPUs (AMD EPYC).", "r²SCAN+SOC single point with band energies, 2 runs (15 atoms, 3×3×3 k-mesh): 11 s (bands at 9 k-points) and 19 s (with a search for the band edges over many further k-points) on 16 vCPUs (AMD EPYC).", "Together these used 15 vCPU-minutes."]}}